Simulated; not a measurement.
{"property": "adsorption energy", "adsorbate": "NF3", "adsorbate_name": "nitrogen trifluoride", "adsorbate_formula": "F3N", "surface": "a free monolayer of MoS₂", "series": ["Adsorption of fluorinating gases on a free monolayer of MoS₂, changing the gas", "Adsorption of the compounds MF3 on a free monolayer of MoS₂, changing the central atom M", "Adsorption of NF3 on layered materials, changing the material"], "definition": "The energy of the slab with one adsorbate, less those of the relaxed clean slab and the free adsorbate, so that a negative one means binding. It has no zero-point, thermal or spin–orbit term.", "method": "Plane-wave PAW DFT, with a dipole correction and Gaussian smearing of 0.01 eV, extrapolated to none. r²SCAN+rVV10 relaxed the slabs at a cutoff of 570 eV with a shifted 2×2 mesh. rev-vdW-DF2, RPBE-D3, HSE06-D3 and ωB97M-V are self-consistent single points on those structures, at 510 eV (570 for ωB97M-V). D3 is the dftd3 library's, with zero damping for RPBE and Becke–Johnson damping for HSE06. The free adsorbate is in a box, at Γ. The DFT code's cutoffs are the middle of a smooth edge, and its single points have its search for lower electronic states. The slab's runs have no spin, and that with the adsorbate was tested for a magnetic state.", "slab": "The sheet has the bulk crystal's lattice, and one atom is held so that it can't drift. Its cell has 32 S and 16 Mo, and one adsorbate on one side, which is 0.72 per nm².", "search": "The learned potential PET-MAD with D3 and another learned potential proposed poses from 208 starts and 48 further moves. DFT took a few steps in 10 trials, and went on to relax 4. The search was for the whole molecule, and didn't look for its reactions, whose products may lie much lower. Starts were put in contact, so a barrier may lie between the gas and a structure here.", "known_errors": "Against 9 measured energies of hydrocarbons, N₂ and CO on graphite or graphene, r²SCAN+rVV10 passed our check. It missed them by 0.01 eV on average (3% of their mean), and changes between like cases by 0.02 eV (7%). The other methods' errors in the energies were 6% in rev-vdW-DF2 and 6% in RPBE-D3. None of those adsorbates had F, so this case counts as unchecked. In 76 adsorptions of molecules on silicon and, less often, its oxide and nitride, mostly weak ones, the mean differences from our values corrected to CCSD(T) were 8% (0.05 eV) for r²SCAN+rVV10, 10% for rev-vdW-DF2, 12% for ωB97M-V, 15% for RPBE-D3 and 17% for HSE06-D3. In 70 random cases, two searches that were at least as thorough as this one differed by over 0.05 eV in five (by up to 1.2 eV, or about 50%), and in a sixth only one of them found a minimum with the molecule whole. So a lower structure is missed in a few per cent or more. In 25 cases, 1.3 to 2 times the area moved the energy by 0.02 eV on average (1%), and 0.19 at most. In 27 cases on nine crystalline faces, a slab half as thick again moved it by 0.01 eV on average (1%) and 0.08 at most, but on rutile TiO₂(110) the thickness moved it by up to 0.3 eV (12%).", "adsorption_energy_eV": {"r²SCAN+rVV10": -0.17, "rev-vdW-DF2": -0.15, "RPBE-D3": -0.11, "HSE06-D3": -0.16, "ωB97M-V": -0.19}, "agreement": "The 5 functionals agree on the sign. They span 0.08 eV, or 47% of r²SCAN+rVV10's value.", "in_r²SCAN+rVV10": {"geometry": {"about": "A bond here is a distance within 0.4 Å of the sum of two covalent radii, or 0.3 Å with H.", "binding": "No atom of it is within bonding distance of the surface, and it has no ordinary hydrogen bond.", "pair_that_comes_nearest_to_a_bond_ang": {"adsorbate N to surface S": 3.3}, "height_of_its_lowest_N_over_the_outermost_S_ang": 2.75, "its_most_changed_bonds_free_and_adsorbed_ang": {"F–N": [[1.381, 1.382], [1.381, 1.381], [1.381, 1.381]]}, "largest_move_in_the_slab_but_for_H_ang": {"S": 0.0}, "shortest_distance_to_its_periodic_images_ang": 10.55}, "parts_of_the_energy_eV": {"straining_the_slab": 0.0, "straining_the_adsorbate": 0.0, "joining_the_two_in_those_shapes": -0.17}, "rVV10's_term_within_the_whole_eV": -0.14, "bader_charges_e": {"net_on_the_adsorbate's_atoms": -0.02}, "dipole_of_the_free_adsorbate_debye": 0.22, "shift_of_the_vacuum_level_on_adsorption_eV": 0.04, "vibrations": {"about": "Harmonic and unscaled. The slab is fixed. Modes against the surface are rough, and those under 100 cm⁻¹ aren't listed.", "free_per_cm": [1048, 856, 853, 647, 484, 484], "adsorbed_per_cm": [1037, 849, 848, 645, 482, 482], "change_of_zero_point_energy_on_adsorption_eV": 0.01}, "structure": {"about": "In Å, from the slab's nearest atom, with z along the outward normal.", "cell_ang": [[12.693, 0.0, 0.0], [-6.346, 10.992, 0.0], [0.0, 0.0, 20.0]], "adsorbate": ["N -0.01 -1.82 2.75", "F -1.10 -1.21 3.33", "F 0.01 -3.04 3.40", "F 1.04 -1.15 3.37"], "nearest_atoms_of_the_slab": ["S 0.00 0.00 0.00", "S -1.59 -2.75 0.00", "S 1.59 -2.75 0.00", "S -3.17 0.00 0.00", "S 3.17 0.00 0.00", "S 0.00 -5.50 0.00", "Mo 0.00 -1.83 -1.55", "S -4.76 -2.75 0.00", "S 1.59 2.74 0.00", "S -1.59 2.75 0.00"]}}, "orbital_levels_from_the_vacuum_eV": {"about": "A thin slab's edges differ from a thick crystal's, and may be those of either face. An empty level within 1.2 eV of the vacuum is left out.", "r²SCAN+rVV10": {"clean_slab_over_the_whole_zone": {"highest_filled": -6.16, "lowest_empty": -4.4}, "free_adsorbate": {"highest_filled": -9.03}, "clean_slab_on_the_mesh": {"highest_filled": -6.19, "lowest_empty": -4.34}, "with_the_adsorbate_on_the_mesh": {"highest_filled": -6.23, "lowest_empty": -4.38, "shares_of_those_on_the_adsorbate": [0.0, 0.0]}}, "HSE06": {"clean_slab_over_the_whole_zone": {"highest_filled": -6.38, "lowest_empty": -4.23}, "free_adsorbate": {"highest_filled": -10.1}, "clean_slab_on_the_mesh": {"highest_filled": -6.44, "lowest_empty": -4.16}, "with_the_adsorbate_on_the_mesh": {"highest_filled": -6.49, "lowest_empty": -4.21, "shares_of_those_on_the_adsorbate": [0.0, 0.0]}}}, "runs_below": "They are those on the slab with its adsorbate, and any that ran out of memory. The references' had like inputs, and are left out with their warnings. The first steps were stopped after six on purpose, which the DFT code can call a failure.", "run_times": ["relaxations with a learned potential, and not DFT (52 atoms): 15 s on one shared H100.", "search for poses with the learned potential PET-MAD-S 1.6.0 and D3 (52 atoms): 662 s on 16 vCPUs (AMD EPYC).", "r²SCAN+rVV10 first steps from several poses in the DFT code, 3 runs (52 atoms): 149 to 373 s each on 8 vCPUs (AMD EPYC).", "r²SCAN+rVV10 relaxation (52 atoms): 113 s on 8 vCPUs (AMD EPYC).", "r²SCAN+rVV10 forces at displaced structures, for vibrations, in the DFT code (52 atoms): 803 s on 8 vCPUs (AMD EPYC).", "r²SCAN+rVV10 single point, 2 runs (52 atoms): 387 to 459 s each on 8 vCPUs (AMD EPYC).", "rev-vdW-DF2 and RPBE single points (52 atoms): 45 s on 8 vCPUs (AMD EPYC).", "HSE06 single point (52 atoms): 22 s on one H200.", "ωB97M-V single point (52 atoms): 31 s on one H200."]}